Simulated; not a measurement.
{"formula": "CaPt2InGe", "space_group": "P4/nmm", "property": "plasma frequency and Fermi velocity", "method": {"name": "r²SCAN", "program": "The DFT code and BoltzTraP2 26.3.1", "known_error": "In our tests on 28 metals, its plasma frequencies missed the measured ones by 13% in the median and were mostly too high, most of all in the magnets Fe and FeSn, at 1.7 and 2.6 times the measured."}, "notes": ["BoltzTraP2 interpolated the bands from 1650 irreducible k-points. The sums over the Fermi surface are at 300 K, without spin–orbit coupling. The plasma frequency is Drude's, unscreened. All electrons are taken to have one mean free path λ, which isn't calculated. Correlations that make electrons heavier are left out."], "values": {"plasma_frequency_eV": 5.12, "rms_fermi_velocity_1e5_m_per_s": 6.48, "resistivity_times_mean_free_path_1e-16_ohm_m2": 12.5, "lowest_plasma_frequency_eV": 4.41, "highest_plasma_frequency_eV": 5.44, "resistivity_times_mean_free_path_along_best_axis_1e-16_ohm_m2": 10.5, "resistivity_times_mean_free_path_along_worst_axis_1e-16_ohm_m2": 20.1}, "structure": {"origin_choice": 2, "cell": {"a": 4.29, "c": 10.965}, "sites": [["Ca", "2c", 0.25, 0.25, 0.2341], ["Pt", "2a", 0.75, 0.25, 0], ["Pt", "2c", 0.25, 0.25, 0.6582], ["In", "2b", 0.75, 0.25, 0.5], ["Ge", "2c", 0.25, 0.25, 0.8787]], "relaxed_in": "r²SCAN", "starting_structure": "a calculated one from the Open Quantum Materials Database"}, "ground_state": {"method": "r²SCAN", "program": "dft", "energy_above_hull_meV_per_atom": 0, "magnetic_order": "none"}, "notes_on_the_results": {"notes": ["The plasma frequency is 5.44 eV in the ab plane and 4.41 along c, with a root mean square of 5.12. On their own k-mesh, these sums have 0.48 states per eV and atom at the Fermi level.", "The resistivity times λ is 10.5 × 10⁻¹⁶ Ω m² in the ab plane and 20.1 along c, with a harmonic mean of 12.5."]}, "run_times": {"this_property": ["r²SCAN single point with band energies (10 atoms, 256 k-points, bands at 50 k-points): 20 s on 4 vCPUs (AMD EPYC).", "r²SCAN single point with band energies, 9 runs (10 atoms, 256 k-points): from 8 s (bands at 105 k-points) to 24 s (bands at 825 k-points) on 16 vCPUs (AMD EPYC), summing to 2.7 min.", "BoltzTraP2, band interpolation and Boltzmann transport, 5 runs (10 atoms): from 7 s (8 bands, 50 irreducible k-points) to 22 s (9 bands, 1,650 irreducible k-points) on 4 vCPUs (AMD EPYC), summing to 54 s.", "Together these used 49 vCPU-minutes."]}}